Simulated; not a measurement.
{"formula": "Sr2ScWO6", "space_group": "P2_1/c", "property": "Bader charges", "method": {"name": "r²SCAN+U (U = 3 eV on W), with Bader's analysis of the density", "program": "our DFT code", "known_error": "In our tests on over 100 crystals, our DFT code's and VASP's mean charges of an element differed by 0.01 e in the median, and by about 0.3 e at most, in perchlorates, where our DFT code's match a calculation with all the electrons."}, "notes": ["A Bader charge is not an oxidation state: in a salt it's usually smaller, and in an alloy it also counts how the atoms share the space.", "Our own script averages the atoms' charges, and gives any maximum of the density on a bond between two like atoms of a non-metal or metalloid to those atoms.", "The values leave out spin–orbit coupling.", "The remaining notes are on the crystal's structure and ground state.", "The gap in r²SCAN+U may be too narrow, but a U on Mo or W can also open a gap in a crystal that is really a metal.", "The magnetic orders were compared without spin–orbit coupling, which is strong on W, and can change which is lowest.", "r²SCAN+U can choose the wrong magnetic order, or give one to a crystal that really has none.", "A U can give moments to a compound with one d electron that really has none, as it does the metal SrVO₃, and VO₂, whose ions really pair."], "caution": "The crystal's structure or ground state is in some doubt; see the notes after the results.", "structure": {"cell": {"a": 5.67, "b": 5.654, "c": 9.85, "beta": 124.75}, "sites": [["Sr", "4e", 0.2462, 0.0214, 0.7479], ["Sc", "2a", 0, 0, 0], ["W", "2d", 0.5, 0, 0.5], ["O", "4e", 0.1945, 0.2144, 0.4722], ["O", "4e", 0.268, 0.7323, 0.4734], ["O", "4e", 0.3064, 0.0082, 0.2546]], "relaxed_in": "r²SCAN+U (U = 3 eV on W)", "starting_structure": "a calculated one from the Alexandria database"}, "values": {"mean_charges_e": {"Sr": 1.63, "Sc": 2.09, "W": 2.86, "O": -1.37}, "mean_basin_volumes_Å3": {"Sr": 16.0, "Sc": 8.1, "W": 9.4, "O": 13.4}}, "ground_state": {"method": "r²SCAN+U", "program": "our DFT code", "energy_above_hull_meV_per_atom": 0, "magnetic_order": "antiferromagnetic"}, "notes_on_the_results": {"notes": ["The remaining notes are on the crystal's structure and ground state.", "The crystal's relaxation began in space group P-1 with 20 atoms in the primitive cell, and ended within 0.03 Å of the higher symmetry of space group P2_1/c.", "The lowest calculated mixture of competing phases rests on the fitted energy of W, with which that metal's compounds are usually off by 0.1 eV for each of its atoms, and seldom by over 0.3. Alloys and other metal-rich compounds of W are left out in r²SCAN+U, and one of them might lower the mixture.", "Relaxing the crystal in its magnetic order failed or led to another order, so its structure is not its own minimum."]}, "run_times": {"this_property": ["Our DFT code, r²SCAN+U single point with Bader charges (40 atoms, 80 k-points, spin-polarised): 1.8 min on 16 vCPUs (AMD EPYC)."]}}